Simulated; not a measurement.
{"film": "amorphous InGaZnO₄", "defect": "two H in an oxygen vacancy", "method": "Plane-wave PAW DFT in VASP 6.6.1, with the potentials In_d, Ga_d_GW, Zn, O and H, at 450 eV, in a periodic amorphous cell of about 72 metal atoms, made self-consistent at the one k-point (¼, ¼, ¼). Each run begins with a rough one in PBEsol, which in a charged cell gives a BRMIX warning, as it starts from neutral atoms. Every run is a single point at a structure that r²SCAN relaxed in our DFT code, in a cell that a learned potential had quenched. A defect's structure is a minimum from a search about one site. It needn't be the lowest there, nor its charge the stable one. The cell has one defect for about 100 O, and a uniform background cancels any charge. Its O are matched to the perfect film's by the least movement, which also names any vacant site, and a distance from the defect is from the nearest of that site and its H. r²SCAN and LAK are meta-GGAs, and HSE06 is a screened hybrid. A quadrupole coupling, as NMR sees it, is C_Q = eQV_zz/h, where V_zz is the largest principal value in size of the electric field gradient at the nucleus, with the atoms at rest and no spin. η is that tensor's asymmetry, from 0 to 1, and near 1 the sign of C_Q means little. Q is 2.85783 for ²H, −25.58 for ¹⁷O, 772 for ¹¹⁵In, 107 for ⁷¹Ga and 122 for ⁶⁷Zn, in mb (Pyykkö, Mol. Phys. 116, 1328, 2018), the last good to 8%. The cores are frozen, so their polarisation is left out. The atoms described are any H, any hydroxyl's O, the nearest metal to any H on metal and, where electrons are trapped, the nearby metal or pair of metals whose spheres gain most s electrons in r²SCAN. Beside an H, those must also match the metals that hold the electrons in our DFT code. If that leaves no O or no metal, the most changed one is added, which is that within 4 Å whose 1s level the defect moves most, up or down. In, Ga and Zn count as bonded to O within 2.65, 2.35 and 2.5 Å, and to H within 2.45, 2.2 and 2.25, and H to O within 1.3.", "film's_making": "The film is modelled by 8 cubic, periodic and stoichiometric cells of 168 atoms, with no surface and no hydrogen of their own. A learned potential cooled each from a melt, at 10 K/ps from 1,900 to 700 K, at no pressure. r²SCAN relaxed the cells to zero pressure, though a cube keeps a shear stress of about 1 GPa, and aged them: it put a vacancy (neutral, and +2) or a proton at each O, or a hydride beside each metal atom, relaxed, undid that and relaxed again, and kept any form that was over 0.04 eV lower with no O–O or metal–metal bond. A wider search can still find lower ones. A sputtered or ALD film isn't made so, and its structure may differ.", "known_errors": "Against PySCF's r²SCAN with all electrons in 11 small molecules, the gradients at In, Ga and Zn were on average 10 to 12% too small with the usual potentials, and 2 to 4% with semicore ones, which free the next s and p shells. With either they were about 4% too small at O, and 3% too large at H. In four cells of amorphous InGaZnO₄, semicore potentials raised In's by 10%, Ga's by 9% and Zn's by 4%. No value here is corrected for that. In five defects' cells with the usual potentials, a cutoff of 600 eV or four k-points moved an element's in r²SCAN by under 1% on average. No larger cell was tried, and no second code has repeated a film.", "lab_check": "Against seven measured couplings of Zn, Ga and O in crystalline oxides and hydroxides, r²SCAN's median miss was 20%, which misses our bar of 15%, LAK's 20% and HSE06's 18%. r²SCAN's were 20 to 26% too small at three Ga, 43% at the one Zn, and up to 17% too large at three O. With semicore potentials, which we tried afterwards, its median miss was 18%. We found none at In or H, or in a film.", "series": "Quadrupole couplings: pairs of H in oxygen vacancies in amorphous InGaZnO₄", "cell": {"name": "cell 8, site 114", "atoms_with_no_defect": "In24 Ga24 Zn24 O96", "side_Å": 12.92, "film's_density_g/cm³": 5.84}, "charge": "0", "hydrogen_is": "two H on metals", "metals_about_the_vacant_site_in_the_perfect_film": "Ga2Zn", "atoms_within_4_Å_of_the_defect_or_described_below,_by_their_numbers_in_this_cell,_xyz_in_Å": "the vacant site: -0.01 0.03 -0.92; H 167: 0.00 0.00 0.00; H 168: 0.66 -0.02 -2.16; Ga 34: -1.36 0.87 0.14; Zn 55: -0.78 0.42 -2.77; Ga 39: 1.58 0.59 -0.83; O 162: 2.93 -0.59 -1.35; O 147: -1.92 1.67 -1.49; O 145: -0.93 1.94 1.51; O 137: 2.18 1.19 0.89; O 81: 1.57 2.39 -1.34; O 151: -0.39 1.93 -3.86; O 135: 0.24 -1.88 -4.32; O 116: 1.05 -1.36 2.36; O 142: -2.89 -0.01 0.45; O 92: 2.96 0.98 -3.85; O 78: -2.16 -0.87 -2.87; O 161: 0.62 -2.99 -0.35; Zn 49: 0.94 1.90 2.22; In 7: 1.68 2.63 -3.45; Ga 46: 0.59 -2.95 1.52; Ga 47: 4.04 0.16 -2.63; Ga 32: -1.42 -2.38 -3.67; Ga 38: 1.80 -2.90 -4.34; In 2: 2.94 -2.70 -0.72; In 20: -3.78 -0.72 -1.30; Zn 48: 0.13 -0.53 3.85; O 133: 2.60 -3.37 -2.75; Zn 51: 0.07 -0.85 -6.01", "nuclei": [{"nucleus": "²H of atom 167", "is": "an H on metal", "neighbours_(and_how_many_O_each_metal_has)": "Ga at 1.62 Å (3 O), Ga at 1.88 Å (3 O); nearest O at 2.63 and 2.64 Å; H at 2.26 Å", "C_Q_MHz": {"r²SCAN": 0.072, "LAK": 0.075, "HSE06": 0.074}, "η": {"r²SCAN": 0.25, "LAK": 0.24, "HSE06": 0.26}}, {"nucleus": "²H of atom 168", "is": "an H on metal", "neighbours_(and_how_many_O_each_metal_has)": "Zn at 1.63 Å (3 O), Ga at 1.73 Å (3 O); nearest O at 2.47 and 2.71 Å; H at 2.26 Å", "C_Q_MHz": {"r²SCAN": 0.077, "LAK": 0.08, "HSE06": 0.08}, "η": {"r²SCAN": 0.23, "LAK": 0.22, "HSE06": 0.23}}, {"nucleus": "¹⁷O of atom 147", "is": "the most changed O within 4 Å", "neighbours_(and_how_many_O_each_metal_has)": "Ga at 1.90 Å (3 O), Ga at 1.94 Å (4 O), Zn at 2.12 Å (3 O), In at 2.27 Å (6 O)", "from_the_defect_Å": 2.58, "in_the_perfect_film": "Ga at 1.89 Å (4 O), Ga at 1.90 Å (4 O), In at 2.17 Å (6 O), Zn at 2.22 Å (4 O)", "moved_from_there_Å": 0.24, "in_the_perfect_film_in_r²SCAN": {"C_Q_MHz": 3.48, "η": 0.49}, "C_Q_MHz": {"r²SCAN": 4.11, "LAK": 3.89, "HSE06": 4.25}, "η": {"r²SCAN": 0.82, "LAK": 0.85, "HSE06": 0.79}}, {"nucleus": "⁷¹Ga of atom 34", "is": "the nearest metal to an H on metal", "neighbours": "O at 1.79, 1.80 and 1.90 Å; H at 1.62 Å; nearest metal Zn at 3.00 Å", "from_the_defect_Å": 1.62, "in_the_perfect_film": "O at 1.78, 1.80, 1.85 and 1.90 Å; nearest metal Zn at 2.78 Å", "moved_from_there_Å": 0.2, "in_the_perfect_film_in_r²SCAN": {"C_Q_MHz": 23.0, "η": 0.24}, "C_Q_MHz": {"r²SCAN": 17.1, "LAK": 17.0, "HSE06": 17.7}, "η": {"r²SCAN": 0.97, "LAK": 0.98, "HSE06": 0.99}}, {"nucleus": "⁶⁷Zn of atom 55", "is": "the nearest metal to an H on metal", "neighbours": "O at 1.90, 1.91 and 2.12 Å; H at 1.63 Å; nearest metal Ga at 3.00 Å", "from_the_defect_Å": 1.63, "in_the_perfect_film": "O at 1.89, 1.90, 1.96 and 2.22 Å; nearest metal Ga at 2.78 Å", "moved_from_there_Å": 0.09, "in_the_perfect_film_in_r²SCAN": {"C_Q_MHz": 37.4, "η": 0.5}, "C_Q_MHz": {"r²SCAN": 31.0, "LAK": 31.5, "HSE06": 31.8}, "η": {"r²SCAN": 0.6, "LAK": 0.59, "HSE06": 0.62}}], "other_atoms_within_4_Å": {"columns": "the atom (and its neighbours), its distance from the defect in Å, C_Q in MHz in the perfect film in r²SCAN, the same here in r²SCAN, LAK and HSE06, and η here in r²SCAN", "rows": ["Ga 39 (3 O and 2 H, was 4 O) 1.69 14.7 20.2 20.4 21.2 0.44", "O 162 (InGa2) 2.47 6.25 6.87 6.49 7.08 0.14", "O 145 (Ga2Zn) 2.63 4.35 3.37 3.18 3.52 0.65", "O 137 (InGa2Zn) 2.64 3.24 3.19 3.03 3.23 0.39", "O 81 (In2Ga) 2.71 4.78 4.16 3.79 4.46 0.32", "O 151 (In3Zn) 2.80 2.16 -1.71 -1.59 -1.82 0.42", "O 135 (Ga2Zn) 2.88 4.07 4.84 4.50 4.99 0.69", "O 116 (Ga2Zn) 2.92 4.85 4.87 4.61 5.01 0.37", "O 142 (InGaZn) 2.93 5.46 5.21 4.82 5.42 0.13", "O 92 (InGaZn) 3.03 4.51 4.66 4.29 4.88 0.63", "O 78 (In2GaZn) 3.04 2.75 2.78 2.58 2.90 0.69", "O 161 (InGa2) 3.07 6.22 5.72 5.41 5.85 0.50", "Zn 49 (4 O) 3.07 -24.7 -24.8 -25.0 -25.8 0.98", "In 7 (6 O) 3.13 98 122 119 127 0.63", "Ga 46 (4 O) 3.37 -9.1 -8.5 -8.4 -8.8 0.48", "Ga 47 (4 O) 3.41 13.4 12.5 12.3 12.9 0.21", "Ga 32 (4 O) 3.49 11.8 10.8 10.8 11.4 0.43", "Ga 38 (4 O) 3.78 10.0 10.4 10.3 10.8 0.35", "In 2 (6 O) 3.80 -243 -243 -241 -255 0.90", "In 20 (6 O) 3.86 -248 -217 -216 -228 0.93", "Zn 48 (4 O) 3.89 16.9 16.8 17.0 17.1 0.88", "O 133 (InGa2) 3.91 4.94 5.00 4.65 5.24 0.52", "Zn 51 (4 O) 3.98 -12.8 -12.0 -12.1 -12.5 0.36"]}, "run_times": ["r²SCAN ground state, with core levels and field gradients, in VASP, 2 runs (168 to 169 atoms): 481 to 492 s each on 16 vCPUs (AMD EPYC, Intel Xeon).", "LAK ground state, with core levels and field gradients, in VASP (169 atoms): 789 s on 16 vCPUs (AMD EPYC).", "HSE06 ground state, with core levels and field gradients, in VASP (169 atoms): 2,895 s on 16 vCPUs (Intel Xeon)."]}